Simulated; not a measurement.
{"formula": "CsCuRhF6", "space_group": "Imma", "property": "relaxed structure and formation energy", "method": {"name": "r²SCAN", "program": "dft", "known_error": "On oxides and halides in our tests, it missed measured formation enthalpies by 0.07 eV per atom and volumes by 1% on average. Its competing phases and elements may have used any of our builds. Put on one zero, their energies agreed within 0.13 meV per atom in nine of ten, but about one magnetic run in fifty ended in another state."}, "notes": ["A learned potential took the relaxation's first steps, and DFT finished it. No distortion of lower symmetry was looked for, except any that an order of spins or orbitals brings, so the crystal may be unstable against one.", "The hull is built from a list of measured and predicted phases of these elements, in the same method. Most of those were relaxed by a learned potential and then loosely by DFT, which in a few left the potential's cell as it was.", "In our tests the cohesive energies of 22 transition metals missed by 0.4 eV per atom on average, and a compound carries its elements' errors in proportion.", "A label such as F1 counts that element's sites, in the structure's order.", "The formation energy is relative to bcc Cs, fcc Cu, fcc Rh and F₂ molecules.", "The relaxed crystal is itself among the listed phases, one from the Materials Project.", "r²SCAN can choose the wrong magnetic order, or give one to a crystal that really has none."], "caution": "Some of these results are doubtful; see the notes after them.", "structure": {"cell": {"a": 7.144, "b": 7.371, "c": 10.738}, "sites": [["Cs", "4e", 0, 0.25, 0.609], ["Cu", "4c", 0.25, 0.25, 0.25], ["Rh", "4a", 0, 0, 0], ["F", "4e", 0, 0.25, 0.3053], ["F", "4e", 0, 0.25, 0.9276], ["F", "16j", 0.203, 0.0496, 0.1201]], "relaxed_in": "r²SCAN", "before_relaxation": {"source": "a calculated one from the Materials Project", "space_group": "Imma", "cell": {"a": 7.396, "b": 7.476, "c": 10.747}, "sites": [["Cs", "4e", 0, 0.25, 0.6186], ["Cu", "4c", 0.25, 0.25, 0.25], ["Rh", "4a", 0, 0, 0], ["F", "4e", 0, 0.25, 0.3134], ["F", "4e", 0, 0.25, 0.9247], ["F", "16j", 0.1987, 0.046, 0.122]]}}, "values": {"formation_energy_eV_per_atom": -2.159, "energy_above_hull_meV_per_atom": 0, "cohesive_energy_eV_per_atom": 3.86, "band_gap_eV": 0.8, "gap_is_direct": false, "least_direct_gap_eV": 0.83, "density_g_per_cm3": 4.86, "volume_Å3_per_atom": 15.71, "magnetic_order": "antiferromagnetic", "kind_of_order_is_decided_in_this_method": true, "net_moment_μB_per_formula_unit": 0.0, "dimensions_of_bonding": 3, "is_polar": false, "nearest_neighbours_Å": {"Cu–F": 1.88, "Rh–F": 1.97, "Cs–F": 3.06}, "neighbours": {"Cs": "12 F at 3.06 to 3.59 Å [2 more F at 3.80 Å]", "Cu": "6 F (2 at 1.88 and 4 at 2.06 Å) [CuF₆ octahedron, angles 87 to 93°]", "Rh": "6 F (4 at 1.97 and 2 at 2.00 Å) [RhF₆ octahedron, angles 85 to 95°]", "F1": "2 Cu at 1.88 Å (143° apart) and 1 Cs at 3.26 Å", "F2": "2 Rh at 2.00 Å (134° apart) and 3 Cs (1 at 3.42 and 2 at 3.59 Å)", "F3": "1 Rh at 1.97 Å, 1 Cu at 2.06 Å (Rh–F–Cu 134°) and 2 Cs at 3.06 and 3.57 Å"}, "shortest_distances_of_other_pairs_Å": {"Cu–Cu": 3.57, "Rh–Rh": 3.69, "Cu–Rh": 3.71}, "lowest_mixture_of_other_formulas": [{"formula": "Cs2Cu3RhF12", "space_group": "P2_1/c", "share_of_atoms": 0.667, "formation_energy_eV_per_atom": -2.167, "structure_is_by_analogy": true}, {"formula": "RhF3", "space_group": "R-3c", "share_of_atoms": 0.173, "formation_energy_eV_per_atom": -1.811, "structure_is_from": "the Materials Project"}, {"formula": "Cs2RhF5", "space_group": "Pnma", "share_of_atoms": 0.148, "formation_energy_eV_per_atom": -2.508, "structure_is_by_analogy": true}, {"formula": "Rh", "share_of_atoms": 0.012}], "energy_above_that_mixture_meV_per_atom": -30}, "notes_on_the_results": {"notes": ["Through its 6 F, Cu shares corners with 2 Cu (Cu–F–Cu 143°) and 4 Rh. Through its 6 F, Rh shares corners with 4 Cu and 2 Rh (Rh–F–Rh 134°). That count leaves out Cs.", "Another structure of this formula, one built by analogy with a form of CsCuAlF₆, in space group Pnma, lies 4 meV per atom below the crystal, which counts as a tie, and its volume is about 3% smaller.", "The band gap is indirect, from Γ to the zone-boundary point k = (0.5, 0, 0.5). The least direct gap lies at Γ. Here k is in the reciprocal axes of the conventional cell.", "Without a U, the gap in r²SCAN of a compound with moments on an open d shell can be several times too narrow."]}, "run_times": {"relaxation_and_ground_state": ["The learned potential PET-MAD, first guess at the structure, which DFT may not use (18 atoms): 16 s on 4 vCPUs (AMD EPYC).", "r²SCAN single point, 6 runs (18 atoms): from 8 s (48 k-points, light settings) to 17 s (45 k-points, spin-polarised) on 4 vCPUs (AMD EPYC), summing to 76 s.", "r²SCAN single point, 9 runs (spin-polarised): from 12 s to 22 s (both of those: 36 atoms, 24 k-points, light settings) on 16 vCPUs (AMD EPYC), summing to 2.5 min.", "r²SCAN relaxation, 2 runs (18 atoms, 72 k-points, spin-polarised): 14 s (7 steps) and 17 s (5 steps) on 16 vCPUs (AMD EPYC).", "r²SCAN single point with band energies, 2 runs (18 atoms, 144 k-points, spin-polarised): 20 s (bands at 19 k-points) and 26 s (bands at 116 k-points) on 16 vCPUs (AMD EPYC).", "Together these used 66 vCPU-minutes."]}}